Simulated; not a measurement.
{"material": "amorphous Sb₂₅Si₂₀Ge₁₃Se₄₂", "nominal_atomic_percent": {"Ge": 13.0, "Sb": 25.0, "Se": 42.0, "Si": 20.0}, "how_its_cells_were_made": "A learned potential (a NEP) cooled 6 melts of about 100 atoms (starting temperature 1200 K) at 0.7 K/ps, under 0.3 GPa, and another, PET-MAD, annealed them. VASP, in r²SCAN+rVV10 without spin, then relaxed each glass's atoms and volume at 0 K. The melts were cooled under a load, which was chosen to bring six trial glasses near their measured densities. So fast a quench leaves more disorder than a real glass has, and the composition may really crystallise or unmix.", "cell": "Number 5 of 6. One cell's values scatter about the glass's.", "atoms_in_the_cell": {"Ge": 13, "Sb": 24, "Se": 41, "Si": 20}, "structure": {"method": "A learned potential's quench, last relaxed in r²SCAN+rVV10 by our DFT code.", "cubic_cell_side_angstrom": 14.281, "positions_angstrom": {"Ge": [[12.28, 7.5, 10.83], [3.66, 9.26, 0.09], [14.25, 1.13, 3.85], [2.37, 8.03, 9.18], [0.03, 0.23, 1.45], [4.42, 6.71, 9.24], [4.62, 1.9, 12.61], [3.93, 6.46, 1.56], [4.09, 5.38, 7.19], [6.52, 8.04, 9.27], [1.97, 4.34, 7.84], [4.57, 4.93, 10.93], [8.51, 6.61, 9.68]], "Sb": [[1.48, 4.66, 3.85], [2.54, 3.49, 11.91], [8.44, 5.83, 12.25], [6.03, 3.57, 7.4], [2.63, 1.22, 4.61], [8.49, 5.03, 7.47], [13.88, 5.42, 10.65], [12.31, 5.08, 6.75], [7.91, 7.11, 5.62], [5.45, 6.98, 3.74], [11.19, 5.74, 4.17], [5.61, 9.96, 10.96], [2.86, 10.37, 7.95], [5.48, 4.1, 3.76], [2.84, 10.51, 12.16], [2.97, 6.84, 5.2], [7.5, 10.83, 13.02], [13.57, 5.99, 2.49], [2.28, 2.19, 9.37], [3.81, 3.78, 1.33], [4.54, 10.95, 2.04], [0.28, 3.32, 6.07], [11.18, 2.07, 12.22], [6.26, 3.41, 14.18]], "Se": [[2.0, 7.83, 0.98], [0.57, 11.48, 13.74], [4.41, 0.39, 2.79], [0.95, 10.29, 6.24], [2.48, 13.73, 6.55], [9.16, 7.51, 1.25], [12.02, 13.8, 1.03], [2.09, 11.17, 2.93], [13.54, 9.56, 10.68], [5.53, 1.23, 10.49], [13.76, 8.48, 3.28], [11.4, 3.31, 0.32], [13.17, 12.8, 7.8], [6.55, 12.42, 6.09], [7.96, 4.16, 2.93], [11.5, 9.81, 5.85], [9.05, 10.98, 8.9], [8.3, 12.97, 11.88], [4.78, 13.85, 13.39], [11.8, 7.02, 13.13], [13.73, 12.99, 4.26], [1.11, 6.68, 12.4], [8.71, 0.69, 1.57], [1.72, 13.27, 10.54], [10.61, 7.72, 9.12], [13.81, 7.17, 6.91], [13.94, 1.89, 9.39], [8.6, 1.79, 12.45], [11.02, 2.17, 3.72], [0.72, 1.01, 13.5], [5.52, 12.11, 9.57], [4.53, 9.45, 6.12], [10.24, 13.16, 5.49], [11.23, 10.31, 0.77], [8.52, 10.5, 3.37], [7.53, 1.51, 5.24], [8.29, 0.33, 8.54], [5.54, 7.49, 14.14], [12.59, 13.19, 11.3], [9.31, 9.3, 12.01], [10.55, 3.64, 10.18]], "Si": [[6.22, 3.37, 9.99], [5.93, 5.6, 12.74], [1.3, 8.61, 11.2], [1.52, 12.65, 1.27], [10.91, 1.44, 1.53], [8.75, 2.05, 3.39], [13.97, 13.89, 9.59], [11.63, 8.33, 4.1], [9.59, 10.96, 5.35], [10.35, 8.58, 13.89], [7.76, 12.66, 9.68], [8.26, 13.9, 6.31], [3.75, 13.31, 1.06], [0.32, 13.36, 12.37], [6.58, 8.83, 7.02], [0.55, 12.57, 6.19], [10.16, 9.2, 2.47], [7.9, 10.74, 6.91], [0.84, 6.31, 8.55], [8.39, 3.58, 11.05]]}}, "density": {"method": "The volume that VASP's r²SCAN+rVV10 gave after the learned potential's quench.", "known_error": "It was about 4% under the measured density in 32 chalcogenide glasses and films.", "g_per_cm3": 4.37}, "thermal_conductivity": {"method": "Calculated by the harmonic theory of Allen and Feldman, in r²SCAN+rVV10 without spin, by our plane-wave PAW DFT code. That relaxed the cell's atoms again at its volume, to 0.003 eV/Å, and found its force constants by perturbation theory, at 300 eV and Γ. They were interpolated to 4×4×4 wavevectors, with the long-ranged forces of the Born charges. A mode's diffusivity sums its couplings to the others by the heat flux, and we gave that sum's delta function a Gaussian's standard deviation of 0.46 meV, which is four spacings of the lower half of the modes. The modes have Bose–Einstein statistics, and the structure is frozen at every temperature. Anharmonicity, the long free paths of sound waves, any electrons' heat and a film's interfaces are left out.", "known_error": "It usually reads low, and it failed its check on changes. For about 35 chalcogenide glasses and films at room temperature, it gave a median of about 0.75 of the measured value, and 0.6 to 1.15 for eight in ten. Most bulk selenides read about 0.7, as did Ge₂Sb₂Te₅, the best-measured film, while one laboratory's films and two Te-rich glasses mostly read high. It followed the changes among bulk Ge–Ga–Se glasses, but among like tellurides it did worse than assuming none. Other temperatures are unchecked, and many such glasses soften or crystallise below 600 K.", "at_300_k_w_per_m_k": 0.146, "along_x_y_and_z_at_300_k_w_per_m_k": [0.14, 0.135, 0.164], "by_temperature_w_per_m_k": {"100 K": 0.132, "150 K": 0.14, "200 K": 0.143, "250 K": 0.145, "300 K": 0.146, "400 K": 0.148, "500 K": 0.148, "600 K": 0.148}}, "dielectric_response": {"method": "Perturbation theory in r²SCAN+rVV10 by our DFT code, on one shifted k-point, with the ions' part from the harmonic modes at Γ. One soft mode can dominate that part in a cell.", "known_error": "These weren't checked against measurements, and defect levels in a quenched cell's gap can inflate them. In 99 chalcogenide cells the electronic constant was a median 6% above that of a method in VASP, and the static one 9%. In this cell, the program warned that the k-points may be too few for this response.", "electronic_dielectric_constant": 9.91, "static_dielectric_constant": 13.5, "mean_born_charges_e": {"Ge": 1.02, "Sb": 0.5, "Se": -1.55, "Si": 1.91}}, "run_times": ["r²SCAN+rVV10 relaxation, perturbation theory with a field and Allen–Feldman sums in our DFT code (98 atoms): 773 s on 16 vCPUs (AMD EPYC)."]}